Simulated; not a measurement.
{"formula": "KRaEuWO6", "space_group": "F-43m", "property": "refractive index and optical absorption", "method": {"name": "r²SCAN by independent particles, moved to HSE06's gap, without excitons, local fields, phonons or spin–orbit coupling", "program": "dft", "known_error": "We have no test on magnets, and in our tests on 54 other crystals with direct gaps over 1.2 eV, it missed the refractive index measured below the gap by 3% on average."}, "notes": ["Spin–orbit coupling, which is left out, splits a partly filled f shell, and may change the gap and this spectrum markedly.", "The onsets share the error of HSE06's gap. We have no test on trivalent europium, whose empty 4f level may set the gap, and in our tests on three chalcogenides of divalent europium, whose gaps start from 4f levels, HSE06 was 1 to 1.5 eV narrower than the measured gap.", "The remaining notes are on the crystal's structure and ground state.", "Nearly all the compounds of Ra from which the hull is built are copies of like elements' compounds, so a missing competing phase is likelier than usual.", "r²SCAN puts Eu's filled 4f levels too high, which narrows the gap of a compound of divalent Eu or closes it, and its volume can be 5% too small. It also binds trivalent Eu too weakly, by about 0.6 eV for each Eu atom beyond its usual error, in our test against measurement.", "Beside the open 4f shell of trivalent Ce, Eu or Yb, the gap in r²SCAN usually opens at the 4f levels, and was 4 to 8 times too narrow in our tests on five oxides.", "r²SCAN can choose the wrong magnetic order, or give one to a crystal that really has none."], "caution": "Some of these results are doubtful; see the notes after them.", "values": {"refractive_index_at_long_wavelengths": 2.0, "electronic_permittivity": 4.02, "refractive_index_at_589_nm": 2.06, "abbe_number": 22, "onset_of_direct_absorption_at_1_per_μm_eV": 3.39, "onset_above_band_gap_eV": 0.2, "onset_of_direct_absorption_at_10_per_μm_eV": 3.49, "direct_absorption_at_589_nm_per_μm": 0, "efficiency_of_an_ideal_solar_cell_0.5_μm_thick_by_direct_absorption_percent": 1.7}, "structure": {"cell": {"a": 8.468}, "sites": [["K", "4a", 0, 0, 0], ["Ra", "4b", 0.5, 0.5, 0.5], ["Eu", "4c", 0.25, 0.25, 0.25], ["W", "4d", 0.75, 0.75, 0.75], ["O", "24g", 0.5222, 0.25, 0.25]], "relaxed_in": "r²SCAN", "starting_structure": "a guess, made by putting other elements into another crystal's structure, with its cell estimated from like compounds, by learned potentials and a fit to DFT's volumes"}, "ground_state": {"method": "r²SCAN", "program": "dft", "energy_above_hull_meV_per_atom": 1, "magnetic_order": "ferromagnetic", "kind_of_order_is_decided_in_this_method": false}, "notes_on_the_results": {"notes": ["Every transition is moved up by 2.71 eV, which makes the least direct gap 3.36 eV, as in HSE06. The band gap in HSE06 is 3.19 eV, and without phonons nothing is absorbed between the two.", "The transition across r²SCAN's least direct gap, at L, is forbidden or nearly so: its Kane energy 2|p|²/m is under 0.01 eV. No transition at that point up to 3.0 eV higher has a mean Kane energy of 1 eV.", "The polarisations' onsets lie close together: their spread, from where one reaches 1 per μm to where all do, is 0.03 eV.", "Up to 10 eV, the mean ε₂, smoothed by 0.1 eV, has peaks of 2.1 at 3.6 eV, 0.86 at 5.1 eV and 8.1 at 7.6 eV.", "Sunlight (AM1.5G) offers 1.1 mA/cm² above the band gap of 3.19 eV, of which a film 500 nm thick on a mirror, with no reflection at its front, absorbs 0.6 by direct transitions. With only the radiative loss of a perfect absorber with that gap, a film's efficiency would be 1.7%. That is as uncertain as the absorption near the edge.", "The shift exceeds the gap that it corrects, so the strength of the absorption near the edge is uncertain. Where that absorption is strong, the index is uncertain too, even at long wavelengths. In a magnet one shift for all transitions is crude, and those within an ion's own shell, which colour many such crystals, are missing. Its magnetic order, with its orbitals, has less symmetry than the given structure, and so adds to any difference between polarisations. Domains, or warmth, would average that part out. If p, d or f levels of W form a band edge, spin–orbit coupling mixes them, which can brighten a weak or forbidden transition, though not one that parity forbids. r²SCAN misplaces the f levels of Eu, so the transitions from or to them are unreliable.", "The order of its spins splits polarisations that the given structure makes alike, so the spread of the onsets is unsure, and the birefringence may owe something to that order.", "The remaining notes are on the crystal's structure and ground state.", "Its Eu has a moment of about 6 μB, which marks it as trivalent, or nearly so. The real trivalent ion has no moment in its ground state, since its orbital moment, which is left out here, cancels its spin. r²SCAN also puts its one empty majority-spin 4f level at or just above the Fermi level, which closes any real gap or makes it far too narrow.", "The magnetic order is undecided, since the lowest states are too close to rank with confidence.", "A distortion to a lower symmetry strains the crystal by up to 0.4%, which is averaged out in the structure that is given."]}, "run_times": {"this_property": ["HSE06 single point (10 atoms, 4×4×4 k-mesh, spin-polarised): 35 s on 16 vCPUs (Intel Xeon).", "r²SCAN single point with independent-particle optics, 2 runs (10 atoms, 7×7×7 k-mesh, spin-polarised): 3.0 min (1 k-point for the optics, 36 empty bands) and 16 min (55 empty bands, k·p interpolation between the k-points) on 4 vCPUs (Intel Xeon).", "Together these used 87 vCPU-minutes."]}}